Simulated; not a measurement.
{"formula": "LaAuTeS", "space_group": "Pbcm", "property": "effective masses", "method": {"name": "r²SCAN+rVV10 without spin–orbit coupling or phonons, as the bare bands' conductivity masses, averaged over each edge's carriers at 300 K", "program": "The DFT code and BoltzTraP2 26.3.1", "known_error": "In our tests against HSE06 with spin–orbit coupling, r²SCAN's mean masses were 8% off for the electrons of 12 semiconductors and 13% off for the holes of nine, which were mostly too light."}, "notes": ["A carrier's mass is the harmonic mean over directions.", "The distance to the next band is the least at one k-point, among the states within 0.1 eV of the edge.", "Spin–orbit coupling on its heavy atoms can change the masses markedly.", "Coordinates of k are in the reciprocal axes of the conventional cell.", "The remaining notes are on the crystal's structure and ground state.", "Without spin–orbit coupling, a narrow gap in r²SCAN+rVV10 of a compound of Sb, Te, Hg or Tl can be too wide as well as too narrow."], "structure": {"cell": {"a": 6.515, "b": 7.714, "c": 7.998}, "sites": [["La", "4d", 0.1516, 0.0316, 0.25], ["Au", "4c", 0.5287, 0.25, 0], ["Te", "4d", 0.3616, 0.4264, 0.25], ["S", "4c", 0.9213, 0.25, 0]], "relaxed_in": "r²SCAN+rVV10", "starting_structure": "a calculated one from the Open Quantum Materials Database"}, "values": {"electron_mass_mₑ": 0.58, "electron_masses_by_direction_mₑ": {"along b": 0.38, "along c": 0.47, "along a": 2.5}, "electron_density_of_states_mass_mₑ": 0.71, "effective_density_of_conduction_states_at_300_K_per_cm3": 1.5e+19, "conduction_bottom_at": "zone-boundary point k = (0.5, 0, 0)", "distance_to_the_next_conduction_band_eV": 0.68, "hole_mass_mₑ": 0.74, "hole_masses_by_direction_mₑ": {"along a": 0.39, "along b": 0.92, "along c": 2.8}, "hole_density_of_states_mass_mₑ": 0.89, "effective_density_of_valence_states_at_300_K_per_cm3": 2.1e+19, "valence_top_at": "Γ", "distance_to_the_next_valence_band_eV": 0.14}, "ground_state": {"method": "r²SCAN+rVV10", "program": "dft", "energy_above_hull_meV_per_atom": 59, "magnetic_order": "none"}, "notes_on_the_results": {"notes": ["The remaining notes are on the crystal's structure and ground state.", "The crystal's relaxation began in space group P2_1/c with 16 atoms in the primitive cell, and ended within 0.03 Å of the higher symmetry of space group Pbcm."]}, "run_times": {"this_property": ["r²SCAN+rVV10 single point with band energies, 6 runs (16 atoms, 54 k-points): from 13 s (bands at 46 k-points) to 59 s (bands at 242 k-points) on 16 vCPUs (Intel Xeon), summing to 4.2 min.", "BoltzTraP2, band interpolation and Boltzmann transport (16 atoms, 6 bands, 772 irreducible k-points): 16 s on 4 vCPUs (Intel Xeon).", "Together these used 68 vCPU-minutes."]}}